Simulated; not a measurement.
{"formula": "Y6Zn23P", "space_group": "Fm-3m", "property": "vacancy", "of": {"defect": "Zn vacancy", "site": ["Zn", "32f", 0.1254, 0.1254, 0.1254], "charge": 0}, "method": {"name": "r²SCAN supercell, relaxed in a fixed cell", "program": "dft", "known_error": "In 25 pure metals the vacancy's energy was 0.3 eV from the measured one on average and up to 1.1 eV off; no alloy or metallic compound was checked, and of magnetic compounds only two oxides, whose O vacancies were 0.3 and 0.9 eV too high."}, "notes": ["It is in a supercell of 60 atoms that repeats every 8.9 Å.", "Its cell was run without spin, so no moment was looked for.", "In the compound the chemical potential of Zn is at most its element's, and wherever it is lower, the vacancy costs less by as much.", "An element's sites are numbered in the order in which the structure lists them."], "values": {"formation_energy_with_its_atom_put_in_its_element_eV": 0.78, "the_same_with_no_atom_moved_eV": 0.88, "element_as": "hcp Zn (space group P6_3/mmc)", "change_of_net_moment_muB": null}, "structure": {"cell": {"a": 12.655}, "sites": [["Y", "24e", 0.2864, 0, 0], ["Zn", "4a", 0, 0, 0], ["Zn", "24d", 0, 0.25, 0.25], ["Zn", "32f", 0.1254, 0.1254, 0.1254], ["Zn", "32f", 0.3276, 0.3276, 0.3276], ["P", "4b", 0.5, 0.5, 0.5]], "relaxed_in": "r²SCAN", "starting_structure": "a guess, made by putting other elements into another crystal's structure, and relaxing or resizing it with learned potentials"}, "ground_state": {"method": "r²SCAN", "program": "dft", "energy_above_hull_meV_per_atom": 0, "magnetic_order": "none"}, "notes_on_the_results": {"notes": ["Of the sites that DFT relaxed, the cheapest is Zn3.", "Relaxing moves the nearest atoms: 10 Zn by 0.01 Å inwards on average; 3 Y by 0.10 Å inwards.", "A learned potential (PET-OMat) gave DFT its first guesses, and found no other low minimum by pushing the atoms around this vacancy. Also relaxed: Zn1, 0.38 eV higher (its largest move is Zn's 0.13 Å); Zn4, 0.61 eV higher (its largest move is Zn's 0.11 Å); Zn2, 0.74 eV higher (its largest move is Zn's 0.07 Å). That comparison is only on the relaxation's coarser k-points."]}, "run_times": {"this_property": ["The learned potential PET-OMat, relaxations of a supercell with a vacancy (59 atoms, 4 defect positions): 53 s on 16 vCPUs (Intel Xeon).", "r²SCAN relaxation in a fixed cell, 5 runs (3×3×3 k-mesh, 4 steps): from 18 s to 71 s (both of those: 59 atoms) on 16 vCPUs (AMD EPYC), summing to 4.0 min.", "r²SCAN single point, 6 runs: from 10 s (59 atoms, 3×3×3 k-mesh) to 3.2 min (59 atoms, 150 k-points) on 16 vCPUs (AMD EPYC), summing to 5.5 min.", "r²SCAN single point (30 atoms, 54 k-points): 22 s on 4 vCPUs (AMD EPYC).", "Together these used 2.8 vCPU-hours.", "Its runs, timed or not, include those on the perfect crystal, but not any shared ones behind its element's energy."]}}